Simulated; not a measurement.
{"title": "Co-reactant's ligand exchange, on amorphous InGaZnO₄ with 6.9 OH per nm²: first AlEt₃ monomer binds at O–H and loses Et as C₂H₆; and in this step H₂O replaces the grafted group's Et with OH, releasing C₂H₆", "sort": "co-reactant's ligand exchange", "process": "Steps of this sort occur in a co-reactant's half-cycle of atomic layer deposition. These molecules and this surface are one of many combinations that were calculated for comparison, and need not be a working process.", "equation": "O–AlEt₂* + H₂O → O–AlEt(OH)* + C₂H₆", "notation": "A star marks what is bound to the surface. The atoms before a grafted atom count the surface's hydrogens that its ligands have taken, and it may be bonded to more. Et is ethyl.", "surface": "amorphous InGaZnO₄ with 6.9 OH per nm², carrying the product of O–H* + AlEt₃ → O–AlEt₂* + C₂H₆. As first prepared, its Al atom was bonded to one O and one OH of the face's own", "molecules": ["AlEt₃, triethylaluminium", "H₂O, water", "C₂H₆, ethane"], "series": [{"series": "on several surfaces: first AlEt₃ monomer binds at X–H and loses Et as C₂H₆; and in this step H₂O replaces the grafted group's Et with OH, releasing C₂H₆", "what_changes": "the surface", "here": "amorphous InGaZnO₄ with 6.9 OH per nm²"}, {"series": "on amorphous InGaZnO₄ with 6.9 OH per nm²: first MEt₃ binds at O–H and loses Et as C₂H₆; and in this step H₂O replaces the grafted group's Et with OH, releasing C₂H₆", "what_changes": "the central atom M", "here": "Al"}, {"series": "on amorphous InGaZnO₄ with 6.9 OH per nm²: first AlL₃ binds at O–H and loses L as HL; and in this step H₂O replaces the grafted group's L with OH, releasing HL", "what_changes": "the ligand L", "here": "Et"}], "method": {"slab": "The slab was cut from a glass that the learned potential PET-MAD-S 1.6 quenched from the melt, and that r²SCAN+rVV10 relaxed to zero stress. Its lower part is held, and carries three split water molecules. That potential placed the water, and annealed the slab, and r²SCAN+rVV10 then chose among several forms. This is one patch of 1.2 nm² of one glass, whose sites differ from each other and from other patches'. For this record DFT relaxed all but the 49 held atoms of the slab's 119 (AlGa₁₂In₁₂Zn₁₂C₄H₂₃O₅₅), in a periodic cell of 10.83 by 10.76 Å at 88° (1.16 nm²) that is 27.5 Å high.", "dft": "Plane-wave PAW DFT in our DFT code, with a cutoff of 540 eV (around which the plane waves fade out), the Γ point alone, Gaussian smearing of 0.01 eV and a dipole correction. Each gas is one molecule in a box, at the same cutoff. Structures were converged on r²SCAN+rVV10's own forces, to 0.03 eV/Å unless a doubt says otherwise, by our optimiser, in which a learned potential only chooses the next point. Each energy is then a single point with a search for lower electronic states, magnetic ones included. The values in HSE06-D3(BJ), rev-vdW-DF2 and RPBE are such single points on r²SCAN+rVV10's structures, and not those methods' own minima or saddles. RPBE has no dispersion term, so can put a state that dispersion binds, as it does a large adsorbed molecule, far too high.", "search": "Paths were searched with the potential PET-MAD (PET-MAD-S 1.6, learned from r²SCAN without spin), with D3(BJ) added. From 8 choices of reacting atoms it relaxed 224 poses with the bonds half made, tried to climb from 32 of them to saddles, and drove the bonds from 20 other starts, and found 38 paths, repeats included. The choices were of these sorts: at the grafted Al, with the molecule's hydrogen going straight to the Et; at the grafted Al, with the molecule's proton passed on by an OH bonded to one Ga; at the grafted Al, with the molecule's proton passed on by an OH bonded to one Ga and one In; at the grafted Al, with the molecule's proton passed on by an OH bonded to one Al and one In. A second learned potential made 187 further searches for saddles and relaxed 200 poses of the adsorbed gas. 7 of the lowest paths were then tried in DFT. The record gives one that runs downhill from the gas if there is one, and otherwise the lowest, preferring those without side reactions. Each saddle has a negative curvature in DFT, and was followed down on both sides. A lower path, or another reaction altogether, may exist. Any barrier between the gas and the path's start wasn't searched for in DFT.", "zero_point_terms": "They are harmonic, from the vibrations of 18 atoms at and around the reacting bonds, with all the others held. Each is for r²SCAN+rVV10's own states, and needn't suit a method whose value is between others.", "warnings": "The optimiser's points go through the program's interface for dynamics, which can warn of a trajectory's energy whenever the search jumps to an unrelated structure. A real change of electronic state at a given structure shows against its single point, and is then listed as a doubt."}, "known_errors": ["This sort of step missed our check against measurements. Against 4 measured apparent activation energies, of silanes with silica's OH and of water with Al–CH₃, with zero-point terms added, r²SCAN+rVV10 was off by 0.27 eV on average (31% of their mean size), and too low in 2. On the same structures the error was 0.26 eV (30%) in HSE06-D3(BJ), 0.28 eV (33%) in rev-vdW-DF2, 0.48 eV (56%) in RPBE. Of 5 differences over 0.3 eV between those cases, r²SCAN+rVV10 had the right sign in 3, and was off by 0.45 eV (55%) on average. One reference was measured in supercritical CO₂, and one is our slope through two measured rates. No barrier of a metal precursor, or on a nitride, was checked. As a rough test of energies, one molecule's ligand exchanges in r²SCAN+rVV10 released this share of a whole cycle's measured heat, which includes the film's condensation: 72% for Al₂O₃.", "In 97 random steps of this kind, searched with one potential, a second search with twice the tries found a path more than 0.1 eV lower, or one with no barrier, in 16, where barriers averaged 0.9 eV. Three slower ones hadn't ended, and neither search can find a mechanism that wasn't among its routes.", "On our structures, mostly of non-metals, VASP's single points repeated 133 of r²SCAN+rVV10's barriers to 0.008 eV on average (1% of their mean size), and 159 reaction energies to 0.012 eV (1%). A finer k-mesh moved such values by under 0.01 eV on average (under 1%), and by 0.17 eV at most.", "Energies are electronic ones, extrapolated to no smearing, with no zero-point, thermal or entropy terms and no spin–orbit coupling. They hold for this slab and coverage, and the slab's size wasn't varied for this case."], "reacting_bonds": {"site_and_mechanism": "at the grafted Al, with the molecule's proton passed on by an OH bonded to one Al and one In", "bonds_to_form": ["Al105–O120", "H121–O100", "H101–C107"], "bonds_to_break": ["O120–H121", "O100–H101", "Al105–C107"]}, "outcome": "One saddle was found on the path.", "values": [{"quantity": "barrier", "definition": "The energy of the saddle less that of the adsorbed complex. The path itself starts 0.14 eV above the latter, and no barrier between those two was calculated.", "eV": {"r²SCAN+rVV10": 0.69, "HSE06-D3(BJ)": 0.83, "rev-vdW-DF2": 0.71, "RPBE": 0.85}, "agreement": "The slab's 3 methods with dispersion span 0.14 eV, or 20% of r²SCAN+rVV10's value.", "zero_point_term_to_add_eV": {"r²SCAN+rVV10": -0.09}}, {"quantity": "saddle's energy from the gas", "definition": "The energy of the saddle less that of the reactants apart. It's negative where the saddle lies below the gas's level.", "eV": {"r²SCAN+rVV10": -0.13, "HSE06-D3(BJ)": 0.13, "rev-vdW-DF2": 0.02, "RPBE": 0.7}, "agreement": "The slab's 3 methods with dispersion disagree on the sign, and span 0.26 eV, or 200% of r²SCAN+rVV10's value. RPBE, without dispersion, has the opposite sign to r²SCAN+rVV10.", "zero_point_term_to_add_eV": {"r²SCAN+rVV10": 0.03}}, {"quantity": "reverse barrier", "definition": "The energy of the saddle less that of the path's end.", "eV": {"r²SCAN+rVV10": 0.98, "HSE06-D3(BJ)": 0.96, "rev-vdW-DF2": 1.03, "RPBE": 1.15}, "agreement": "The slab's 3 methods with dispersion span 0.07 eV, or 7% of r²SCAN+rVV10's value.", "zero_point_term_to_add_eV": {"r²SCAN+rVV10": -0.1}}, {"quantity": "adsorption energy", "definition": "The energy of the adsorbed complex less that of the reactants apart. It's negative where the gas binds, before it reacts. Only places near the reacting sites were searched.", "eV": {"r²SCAN+rVV10": -0.82, "HSE06-D3(BJ)": -0.7, "rev-vdW-DF2": -0.68, "RPBE": -0.15}, "agreement": "The slab's 3 methods with dispersion agree on the sign, and span 0.14 eV, or 17% of r²SCAN+rVV10's value. RPBE, without dispersion, has the same sign as r²SCAN+rVV10.", "zero_point_term_to_add_eV": {"r²SCAN+rVV10": 0.12}}, {"quantity": "reaction energy", "definition": "The energy of the products apart less that of the reactants apart. It's negative where the step releases energy. The surface after was relaxed from this path's end, and may not be in its lowest form.", "eV": {"r²SCAN+rVV10": -0.9, "HSE06-D3(BJ)": -0.62, "rev-vdW-DF2": -0.85, "RPBE": -0.62}, "agreement": "The slab's 3 methods with dispersion agree on the sign, and span 0.28 eV, or 31% of r²SCAN+rVV10's value. RPBE, without dispersion, has the same sign as r²SCAN+rVV10.", "zero_point_term_to_add_eV": {"r²SCAN+rVV10": 0.1}}, {"quantity": "reaction energy to the lowest product found", "definition": "The same equation's energy, to the lowest product of a separate search over sites and conformers, which a learned potential proposed and DFT relaxed. No path to that product was calculated. This case's series take this value. Its route or site, before it relaxed: at the grafted Al, with the molecule's hydrogen going straight to the Et. In it Al105 is bonded to O120, O76, O100 and C107; O120 is bonded to H122 and Al105.", "eV": {"r²SCAN+rVV10": -1.84, "HSE06-D3(BJ)": -1.7, "rev-vdW-DF2": -1.79, "RPBE": -1.95}, "agreement": "The slab's 3 methods with dispersion agree on the sign, and span 0.14 eV, or 8% of r²SCAN+rVV10's value. RPBE, without dispersion, has the same sign as r²SCAN+rVV10."}, {"quantity": "reaction energy before anything leaves", "definition": "The energy of the path's end less that of the reactants apart.", "eV": {"r²SCAN+rVV10": -1.11, "HSE06-D3(BJ)": -0.83, "rev-vdW-DF2": -1.01, "RPBE": -0.45}, "agreement": "The slab's 3 methods with dispersion agree on the sign, and span 0.28 eV, or 25% of r²SCAN+rVV10's value. RPBE, without dispersion, has the same sign as r²SCAN+rVV10.", "zero_point_term_to_add_eV": {"r²SCAN+rVV10": 0.13}}, {"quantity": "desorption energy of what leaves", "definition": "The energy of the products apart less that of the path's end. It includes the surface's relaxation afterwards, and no barrier to it was searched for.", "eV": {"r²SCAN+rVV10": 0.21, "HSE06-D3(BJ)": 0.21, "rev-vdW-DF2": 0.16, "RPBE": -0.17}, "agreement": "The slab's 3 methods with dispersion agree on the sign, and span 0.05 eV, or 24% of r²SCAN+rVV10's value. RPBE, without dispersion, has the opposite sign to r²SCAN+rVV10.", "zero_point_term_to_add_eV": {"r²SCAN+rVV10": -0.03}}], "rate_constants": {"about": "log₁₀ of rates in s⁻¹ over one saddle at one site, by harmonic transition-state theory. Each takes its method's energies, and r²SCAN+rVV10's quantum vibrations of the atoms that the zero-point terms cover, with those under 50 cm⁻¹ raised to that. The spread is that of the methods with dispersion. It isn't the whole error, since tunnelling, other paths, anharmonic motion and the other atoms' entropy are left out. None is given where a barrier is too low for the theory, or from a molecule that the method binds by under 3kT. They haven't been checked against measurements, and aren't rates of growth or etching.", "tables": [{"of": "From the gas over the saddle. It's for a free site and an ideal gas at 1 Torr, and holds while adsorbed molecules mostly desorb again. None is given where they would mostly fill the site.", "rates": [{"celsius": 100, "log10_per_second": {"r²SCAN+rVV10": 3.1, "HSE06-D3(BJ)": -0.4, "rev-vdW-DF2": 1.0, "RPBE": -8.1}, "spread_in_decades": 3.5}, {"celsius": 200, "log10_per_second": {"r²SCAN+rVV10": 2.6, "HSE06-D3(BJ)": -0.1, "rev-vdW-DF2": 1.1, "RPBE": -6.2}, "spread_in_decades": 2.7}, {"celsius": 300, "log10_per_second": {"r²SCAN+rVV10": 2.4, "HSE06-D3(BJ)": 0.2, "rev-vdW-DF2": 1.1, "RPBE": -4.9}, "spread_in_decades": 2.2}, {"celsius": 400, "log10_per_second": {"r²SCAN+rVV10": 2.2, "HSE06-D3(BJ)": 0.3, "rev-vdW-DF2": 1.1, "RPBE": -4.0}, "spread_in_decades": 1.9}]}, {"of": "From the adsorbed complex over the saddle. The molecule can desorb instead, so this doesn't rank gases by how readily they react.", "rates": [{"celsius": 100, "log10_per_second": {"r²SCAN+rVV10": 4.1, "HSE06-D3(BJ)": 2.2, "rev-vdW-DF2": 3.9, "RPBE": null}, "spread_in_decades": 1.9}, {"celsius": 200, "log10_per_second": {"r²SCAN+rVV10": 5.8, "HSE06-D3(BJ)": 4.3, "rev-vdW-DF2": 5.7, "RPBE": null}, "spread_in_decades": 1.5}, {"celsius": 300, "log10_per_second": {"r²SCAN+rVV10": 6.9, "HSE06-D3(BJ)": 5.7, "rev-vdW-DF2": 6.8, "RPBE": null}, "spread_in_decades": 1.2}, {"celsius": 400, "log10_per_second": {"r²SCAN+rVV10": 7.7, "HSE06-D3(BJ)": 6.7, "rev-vdW-DF2": 7.6, "RPBE": null}, "spread_in_decades": 1.0}]}, {"of": "Backwards from the path's end over the saddle. The molecule can desorb instead, so this doesn't rank gases by how readily they react.", "rates": [{"celsius": 100, "log10_per_second": {"r²SCAN+rVV10": -0.5, "HSE06-D3(BJ)": -0.1, "rev-vdW-DF2": -1.2, "RPBE": null}, "spread_in_decades": 1.1}, {"celsius": 200, "log10_per_second": {"r²SCAN+rVV10": 2.0, "HSE06-D3(BJ)": 2.3, "rev-vdW-DF2": 1.5, "RPBE": null}, "spread_in_decades": 0.8}, {"celsius": 300, "log10_per_second": {"r²SCAN+rVV10": 3.6, "HSE06-D3(BJ)": 3.9, "rev-vdW-DF2": null, "RPBE": null}}, {"celsius": 400, "log10_per_second": {"r²SCAN+rVV10": 4.8, "HSE06-D3(BJ)": 5.0, "rev-vdW-DF2": null, "RPBE": null}}]}]}, "notes": ["The search met a form of the surface 0.08 eV below the one that it began from, and energies count from the lower. A state that doesn't share that form may be too high by about as much."], "states": {"about": "All of these are r²SCAN+rVV10's, unless a key names another method. An atom's number is its place in the cell, and a bonded neighbour is any atom within about 1.3 times the sum of the covalent radii, which at a saddle can be a mere contact. Energies count from the surface before the step, with any arriving gas far away. An imaginary wavenumber is from DFT's curvature along a direction that the optimiser's model gave, so its size is a lower limit. Stiff vibrations are the harmonic ones above 1300 cm⁻¹, of the atoms around the reacting bonds alone. A slab's gap and edges are those of the whole thin slab at its k-points, surface states and underside included, so they aren't the material's own. Where a molecule has no bound empty level, its LUMO is a state of its box. The dipole is the whole cell's, and is positive where its positive end is on top.", "in_order": [{"state": "the surface before the step", "is": "a minimum", "lengths_Å": {"H101–C107": 3.31, "O100–H101": 0.96, "Al105–C107": 1.97}, "bonded_neighbours_Å": {"O100": "H101 0.96, Al105 1.86, In63 2.18", "H101": "O100 0.96", "Al105": "O76 1.82, O100 1.86, C107 1.97, C114 1.98", "C107": "H112 1.10, H111 1.10, C106 1.54, Al105 1.97"}, "bader_charges_e": {"O100": -1.38, "H101": 0.59, "Al105": 2.46, "C107": -0.65}, "gap_eV": {"r²SCAN+rVV10": 1.16, "HSE06-D3(BJ)": 2.05}, "band_edges_from_the_vacuum_eV": {"r²SCAN+rVV10": {"highest_filled": -5.49, "lowest_empty": -4.33}, "HSE06-D3(BJ)": {"highest_filled": -6.09, "lowest_empty": -4.04}}, "dipole_e_Å": -0.61}, {"state": "the arriving gas", "is": "a molecule of H₂O", "lengths_Å": {"O120–H121": 0.96}, "stiff_vibrations_per_cm": [1642, 3811, 3913], "bonded_neighbours_Å": {"O120": "H121 0.96, H122 0.96", "H121": "O120 0.96"}, "bader_charges_e": {"O120": -1.13, "H121": 0.57}, "homo_lumo_gap_eV": {"r²SCAN+rVV10": 7.22, "HSE06-D3(BJ)": 7.97}}, {"state": "the adsorbed complex", "is": "a minimum off the path, the lowest that was found with the gas whole, which may lie at another site", "energy_eV": -0.82, "lengths_Å": {"O120–H121": 1.0, "O120–Zn75": 2.33, "H121–O94": 1.65}, "bonded_neighbours_Å": {"Zn75": "O68 1.90, O61 1.99, O80 2.05, O49 2.11", "O94": "H95 0.96, Zn62 1.96, Zn73 2.03", "O120": "H122 0.96, H121 1.00", "H121": "O120 1.00"}, "bader_charges_e": {"Zn75": 1.36, "O94": -1.25, "O120": -1.23, "H121": 0.65, "sum over the atoms from the gas": 0.01}, "gap_eV": {"r²SCAN+rVV10": 1.09, "HSE06-D3(BJ)": 1.97}, "dipole_e_Å": -0.65}, {"state": "the path's start", "is": "a minimum", "energy_eV": -0.68, "lengths_Å": {"Al105–O120": 1.88, "H121–O100": 1.57, "H101–C107": 3.6, "O120–H121": 1.02, "O100–H101": 0.96, "Al105–C107": 1.98}, "other_bonds_since_the_reactants": "Ga51–O68 formed, and O100–Al105 parted"}, {"state": "the saddle", "is": "a saddle", "energy_eV": -0.13, "lengths_Å": {"Al105–O120": 1.76, "H121–O100": 0.98, "H101–C107": 1.43, "O120–H121": 1.92, "O100–H101": 1.22, "Al105–C107": 2.13}, "angles_deg": {"H121–O120–Al105": 94, "C107–Al105–O120": 108, "O120–H121–O100": 131, "H101–O100–H121": 97, "O100–H101–C107": 170, "Al105–C107–H101": 69}, "imaginary_wavenumber_per_cm": 944, "bonded_neighbours_Å": {"O100": "H121 0.98, H101 1.22, In63 2.14", "H101": "O100 1.22", "Al105": "O120 1.76, O76 1.81, C114 1.97, C107 2.13", "C107": "H111 1.10, H112 1.10, C106 1.53, Al105 2.13", "O120": "H122 0.97, Al105 1.76", "H121": "O100 0.98"}, "bader_charges_e": {"O100": -1.21, "H101": 0.46, "Al105": 2.48, "C107": -0.59, "O120": -1.48, "H121": 0.6}, "gap_eV": {"r²SCAN+rVV10": 1.78, "HSE06-D3(BJ)": 2.7}, "dipole_e_Å": -0.48, "other_bonds_since_the_reactants": "O100–Al105 parted"}, {"state": "the path's end", "is": "a minimum", "energy_eV": -1.11, "lengths_Å": {"Al105–O120": 1.74, "H121–O100": 0.98, "H101–C107": 1.09, "O120–H121": 2.04, "O100–H101": 2.67, "Al105–C107": 4.33}, "bonded_neighbours_Å": {"O100": "H121 0.98, In63 2.12, Zn75 2.15", "H101": "C107 1.09", "Al105": "O120 1.74, O76 1.83, O77 1.98, C114 1.95", "C107": "H111 1.09, H101 1.09, H112 1.09, C106 1.52", "O120": "H122 0.97, Al105 1.74", "H121": "O100 0.98"}, "bader_charges_e": {"O100": -1.24, "H101": -0.02, "Al105": 2.49, "C107": 0.04, "O120": -1.49, "H121": 0.59}, "gap_eV": {"r²SCAN+rVV10": 1.83, "HSE06-D3(BJ)": 2.94}, "dipole_e_Å": -0.49, "other_bonds_since_the_reactants": "Ga51–O68, Zn75–O100 and O77–Al105 formed, and O100–Al105 parted"}, {"state": "the surface after the step", "is": "a minimum", "lengths_Å": {"Al105–O120": 1.74, "H121–O100": 0.98, "O120–H121": 2.07}, "stiff_vibrations_per_cm": [1446, 2934, 3045, 3529, 3587], "bonded_neighbours_Å": {"O100": "H121 0.98, In63 2.12, Zn75 2.17", "Al105": "O120 1.74, O76 1.83, O77 1.97, C114 1.95", "O120": "H122 0.97, Al105 1.74", "H121": "O100 0.98"}, "bader_charges_e": {"O100": -1.25, "Al105": 2.5, "O120": -1.48, "H121": 0.59}, "gap_eV": {"r²SCAN+rVV10": 1.86, "HSE06-D3(BJ)": 2.93}, "band_edges_from_the_vacuum_eV": {"r²SCAN+rVV10": {"highest_filled": -6.13, "lowest_empty": -4.28}, "HSE06-D3(BJ)": {"highest_filled": -6.9, "lowest_empty": -3.97}}, "dipole_e_Å": -0.53, "other_bonds_since_the_reactants": "Ga51–O68, Zn75–O100 and O77–Al105 formed, and O100–Al105 parted"}, {"state": "the leaving gas", "is": "a molecule of C₂H₆", "lengths_Å": {"H101–C107": 1.09}, "bonded_neighbours_Å": {"H101": "C107 1.09", "C107": "H101 1.09, H111 1.09, H112 1.09, C106 1.52"}, "bader_charges_e": {"H101": -0.02, "C107": 0.06}, "homo_lumo_gap_eV": {"r²SCAN+rVV10": 8.37, "HSE06-D3(BJ)": 8.77}}]}, "structures": {"about": "Positions in Å of the reacting groups and the atoms that hold them, with the vacuum along +z. The slab is periodic in its plane, so two bonded atoms may be printed a cell apart. The minima and saddles are r²SCAN+rVV10's.", "the path's start": "In63 1.80 2.68 16.08; Zn75 1.55 -0.48 15.07; O76 3.87 3.10 16.38; O77 6.62 2.96 14.93; O100 1.65 0.80 17.15; H101 1.11 0.79 17.95; Al105 4.62 2.41 17.88; C106 3.84 2.58 20.76; C107 3.49 3.09 19.36; H108 4.83 2.90 21.06; H109 3.14 2.92 21.53; H110 3.84 1.48 20.80; H111 2.44 2.83 19.14; H112 3.51 4.19 19.35; C114 6.59 2.30 17.95; O120 4.13 0.60 17.75; H121 3.14 0.50 17.53; H122 4.70 -0.14 17.41", "the saddle": "In63 1.74 2.80 16.15; Zn75 1.50 -0.56 14.94; O76 3.84 3.07 16.39; O77 6.57 2.97 14.93; O100 1.65 1.64 17.94; H101 2.60 2.12 18.54; Al105 4.50 1.95 17.65; C106 3.60 1.70 20.61; C107 3.57 2.68 19.43; H108 4.35 0.93 20.47; H109 3.81 2.20 21.56; H110 2.64 1.19 20.70; H111 2.82 3.46 19.59; H112 4.50 3.27 19.40; C114 6.45 2.03 17.92; O120 3.89 0.33 17.34; H121 2.07 0.78 17.74; H122 4.57 -0.37 17.31", "the path's end": "In63 2.00 2.59 16.11; Zn75 1.67 -0.43 15.21; O76 4.07 3.18 16.28; O77 6.52 2.81 15.20; O100 1.95 0.68 17.03; H101 1.56 2.24 19.16; Al105 5.55 2.26 16.83; C106 2.99 1.23 20.41; C107 2.41 2.49 19.80; H108 3.39 0.57 19.64; H109 3.81 1.46 21.10; H110 2.23 0.67 20.97; H111 2.06 3.19 20.57; H112 3.14 3.02 19.19; C114 6.81 2.77 18.24; O120 4.88 0.65 16.81; H121 2.89 0.52 17.23; H122 5.35 -0.13 17.16"}, "run_times": ["search for the lowest product with the learned potential PET-MAD and D3(BJ), 2 runs (122 to 127 atoms): 916 to 1,367 s each on 16 vCPUs (AMD EPYC).", "first guesses at the step's saddles with the learned potential PET-MAD and D3(BJ), 2 runs (122 to 127 atoms): 557 to 692 s each on 16 vCPUs (AMD EPYC).", "relaxations with a learned potential, and not DFT, 3 runs (114 to 122 atoms): 49 to 56 s each on one shared H100.", "checks of the proposed structures with the learned potential PET-MAD and D3(BJ), 3 runs (122 to 127 atoms): 56 to 423 s each on 8 vCPUs (AMD EPYC).", "r²SCAN+rVV10 relaxation in our DFT code, with the learned potential PET-MAD choosing the steps, 17 runs (105 to 122 atoms): 53 to 193 s each on 16 vCPUs (AMD EPYC, Intel Xeon).", "r²SCAN+rVV10 single point in our DFT code, with a search for lower electronic states, 20 runs (105 to 122 atoms): 48 to 194 s each on 16 vCPUs (AMD EPYC, Intel Xeon).", "r²SCAN+rVV10 relaxation of a molecule in our DFT code, with the learned potential PET-MAD choosing the steps, 4 runs (3 to 22 atoms): 12 to 66 s each on 8 vCPUs (AMD EPYC, Intel Xeon).", "r²SCAN+rVV10 single point of a molecule in our DFT code, with a search for lower electronic states, 4 runs (3 to 22 atoms): 15 to 52 s each on 8 vCPUs (AMD EPYC, Intel Xeon).", "search for the step's paths with the learned potential PET-MAD and D3(BJ) (122 atoms): 4,281 s on 16 vCPUs (Intel Xeon).", "searches for saddles and their ends with a learned potential, and not DFT, 3 runs (122 atoms): 46 to 639 s each on one shared H100.", "turning groups about their bonds, with no energies: 2 s on 4 vCPUs (AMD EPYC).", "r²SCAN+rVV10 search for saddles and their ends in our DFT code, with the learned potential PET-MAD choosing the steps (122 atoms): 1,418 s on 16 vCPUs (AMD EPYC).", "rev-vdW-DF2 single point in our DFT code, with a search for lower electronic states, 2 runs (114 to 119 atoms): 43 to 87 s each on 16 vCPUs (AMD EPYC, Intel Xeon).", "RPBE single point in our DFT code, with a search for lower electronic states, 2 runs (114 to 119 atoms): 32 to 37 s each on 16 vCPUs (AMD EPYC).", "HSE06-D3(BJ) single point in our DFT code, with a search for lower electronic states, 2 runs (114 to 119 atoms): 17 to 18 s each on one H100.", "ωB97M-V single point in our DFT code, with a search for lower electronic states (114 atoms): 27 s on one H100.", "rev-vdW-DF2 single point of a molecule in our DFT code, with a search for lower electronic states, 2 runs (3 to 8 atoms): 11 to 12 s each on 8 vCPUs (AMD EPYC).", "RPBE single point of a molecule in our DFT code, with a search for lower electronic states, 2 runs (3 to 8 atoms): 6 to 7 s each on 8 vCPUs (AMD EPYC).", "HSE06-D3(BJ) single point of a molecule in our DFT code, with a search for lower electronic states, 2 runs (3 to 8 atoms): 12 to 20 s each on 8 vCPUs (AMD EPYC).", "rev-vdW-DF2 single points on 4 structures in our DFT code, with a search for lower electronic states (122 atoms): 271 s on 16 vCPUs (Intel Xeon).", "RPBE single points on 4 structures in our DFT code, with a search for lower electronic states (122 atoms): 133 s on 16 vCPUs (AMD EPYC).", "HSE06-D3(BJ) single points on 4 structures in our DFT code, with a search for lower electronic states (122 atoms): 64 s on one H100.", "r²SCAN+rVV10 force constants by finite differences in our DFT code, 5 runs (114 to 122 atoms): 377 to 3,156 s each on 16 vCPUs (AMD EPYC, Intel Xeon).", "r²SCAN+rVV10 force constants by finite differences in our DFT code, 2 runs (3 to 8 atoms): 35 to 101 s each on 8 vCPUs (AMD EPYC)."]}